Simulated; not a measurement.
{"formula": "SrCaCrF7", "space_group": "Pnma", "property": "relaxed structure and formation energy", "method": {"name": "r²SCAN+U (U = 1 eV on Cr)", "program": "dft", "known_error": "On oxides and halides with a U in our tests, it missed measured formation enthalpies by 0.03 eV per atom and volumes by 1% on average. Its competing phases and elements may have used any of our builds. Put on one zero, their energies agreed within 0.13 meV per atom in nine of ten, but about one magnetic run in fifty ended in another state."}, "notes": ["A learned potential took the relaxation's first steps, and DFT finished it. No distortion of lower symmetry was looked for, except any that an order of spins or orbitals brings, so the crystal may be unstable against one.", "The hull is built from a list of measured and predicted phases of these elements, in the same method. Most of those were relaxed by a learned potential and then loosely by DFT, which in a few left the potential's cell as it was.", "The energies of the metals with a U, and of O₂, F₂ and Cl₂, each have a shift that is fitted to measured formation enthalpies.", "In our tests on fluorides of Cr and Co, the method favoured the metal's higher valence by about 0.2 eV per metal atom, which bears on the energy above the hull.", "A label such as F1 counts that element's sites, in the structure's order.", "The formation energy is relative to fcc Sr (ferromagnetic in r²SCAN, unlike the real metal; the moments lower that metal by about 8 meV per Sr atom), fcc Ca, Cr's fitted energy and F₂'s fitted energy.", "Our list of phases has no other structure of this formula, so none was compared.", "The relaxed crystal is itself among the listed phases, one from the Materials Project.", "In our tests on five chlorides and bromides, the gap in r²SCAN with a U was up to 1.5 eV too narrow. We have tested no fluoride, whose gap may be several eV too narrow.", "r²SCAN+U can choose the wrong magnetic order, or give one to a crystal that really has none."], "caution": "Some of these results are doubtful; see the notes after them.", "structure": {"cell": {"a": 7.936, "b": 7.298, "c": 9.847}, "sites": [["Sr", "4c", 0.1967, 0.25, 0.1087], ["Ca", "4c", 0.3791, 0.25, 0.7562], ["Cr", "4c", 0.1833, 0.25, 0.4445], ["F", "4c", 0.1237, 0.25, 0.8606], ["F", "4c", 0.3927, 0.25, 0.3554], ["F", "4c", 0.4625, 0.25, 0.9769], ["F", "8d", 0.1152, 0.065, 0.3172], ["F", "8d", 0.2396, 0.5769, 0.0775]], "relaxed_in": "r²SCAN+U (U = 1 eV on Cr)", "before_relaxation": {"source": "a calculated one from the Materials Project", "space_group": "Pnma", "cell": {"a": 8.095, "b": 7.411, "c": 10.012}, "sites": [["Sr", "4c", 0.1967, 0.25, 0.1057], ["Ca", "4c", 0.3813, 0.25, 0.7566], ["Cr", "4c", 0.1854, 0.25, 0.4452], ["F", "4c", 0.1261, 0.25, 0.8586], ["F", "4c", 0.3986, 0.25, 0.3626], ["F", "4c", 0.4633, 0.25, 0.9783], ["F", "8d", 0.1213, 0.0656, 0.3153], ["F", "8d", 0.241, 0.5771, 0.0801]]}}, "values": {"formation_energy_eV_per_atom": -3.781, "energy_above_hull_meV_per_atom": 1, "band_gap_eV": 4.15, "gap_is_direct": true, "least_direct_gap_eV": 4.15, "density_g_per_cm3": 3.64, "volume_Å3_per_atom": 14.26, "magnetic_order": "ferromagnetic", "kind_of_order_is_decided_in_this_method": false, "net_moment_μB_per_formula_unit": 3.0, "dimensions_of_bonding": 3, "is_polar": false, "nearest_neighbours_Å": {"Cr–F": 1.88, "Ca–F": 2.26, "Sr–F": 2.43}, "neighbours": {"Sr": "8 F (7 at 2.43 to 2.54 and 1 at 2.88 Å) [distorted SrF₈ triangular dodecahedron]", "Ca": "7 F at 2.26 to 2.38 Å [CaF₇ pentagonal bipyramid]", "Cr": "6 F (1 at 1.88 and 5 at 1.92 Å) [CrF₆ octahedron, angles 82 to 94°]", "F1": "2 Ca at 2.26 and 2.27 Å (122° apart) and 1 Sr at 2.51 Å", "F2": "1 Cr at 1.88 Å and 2 Sr at 2.44 and 2.88 Å", "F3, F4 and F5": "1 Cr at 1.92 Å, 1 Ca at 2.27 to 2.38 Å and 1 Sr at 2.43 to 2.54 Å"}, "shortest_distances_of_other_pairs_Å": {"Sr–Cr": 3.31, "Ca–Cr": 3.44, "Sr–Ca": 3.76, "Ca–Ca": 3.97}, "lowest_mixture_of_other_formulas": [{"formula": "SrCrF5", "space_group": "P2_12_12_1", "share_of_atoms": 0.7, "formation_energy_eV_per_atom": -3.578, "structure_is_by_analogy": true}, {"formula": "CaF2", "space_group": "Fm-3m", "share_of_atoms": 0.3, "formation_energy_eV_per_atom": -4.259, "structure_is_from": "the Materials Project"}], "energy_above_that_mixture_meV_per_atom": 1}, "notes_on_the_results": {"notes": ["The lowest orders that were compared lie within 1 meV per magnetic atom of each other, so in this method the crystal would order only below about 10 K, if at all, unless other pairs of spins couple more strongly.", "Through its 8 F, Sr shares a face with 1 Cr, edges with 3 Ca, and corners with 2 Sr, 1 Ca and 4 Cr. Through its 7 F, Ca shares edges with 3 Sr and 1 Cr, and corners with 1 Sr, 2 Ca and 3 Cr. Through its 6 F, Cr shares a face with 1 Sr, an edge with 1 Ca, and corners with 4 Sr and 3 Ca.", "The magnetic order is undecided, since the lowest states are too close to rank with confidence.", "Occupations of the d shells' natural orbitals, out of 1 for each spin, with U = 1 eV on Cr: Cr, majority 0.98, 0.97 × 2, 0.24, 0.23 and minority 0.20, 0.19, 0.09 × 2, 0.08.", "The band gap is direct, at a point near k = (0.04, 0.37, 0.17). Both edges of the gap belong to the majority spin. The valence bands are as high at the zone-boundary point k = (0, 0, 0.5), to within 0.01 eV. The conduction bands are as low at the zone-boundary point k = (0, 0.5, 0.5), to within 0.01 eV. Here k is in the reciprocal axes of the conventional cell."]}, "run_times": {"relaxation_and_ground_state": ["The learned potential PET-OMat, first guess at the structure, which DFT may not use (40 atoms): 8 s on 4 vCPUs (Intel Xeon).", "r²SCAN+U single point, 18 runs (spin-polarised): from 11 s (40 atoms, 3×3×3 k-mesh) to 73 s (40 atoms, 72 k-points) on 16 vCPUs (AMD EPYC), summing to 7.8 min.", "r²SCAN+U single point (40 atoms, 24 k-points, light settings): 30 s on 4 vCPUs (AMD EPYC).", "r²SCAN+U relaxation (40 atoms, 3×3×3 k-mesh, spin-polarised, 6 steps): 30 s on 16 vCPUs (AMD EPYC).", "r²SCAN+U single point with band energies, 2 runs (40 atoms, 72 k-points, spin-polarised): 55 s (bands at 32 k-points) and 2.3 min (bands at 44 k-points) on 16 vCPUs.", "Together these used 3.1 vCPU-hours."]}}